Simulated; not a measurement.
{"formula": "In2S3", "space_group": "R-3c", "property": "band gap", "method": {"name": "HSE06, without phonons or spin–orbit coupling, but for the values that name the coupling", "program": "dft", "known_error": "In our tests on 150 semiconductors to which it gave 1 to 4 eV, HSE06 missed the measured gap by 0.3 eV on average, and was up to about 1 eV too narrow in ionic ones."}, "notes": ["HSE06's band edges were sought on its k-mesh, at points where the ground state's bands lie at or near their edges, and where its own levels pointed to a narrower gap. So a place that symmetry doesn't fix is usually taken from those bands, and is only rough.", "Coordinates of k are in the reciprocal axes of the conventional cell.", "The remaining notes are on the crystal's structure and ground state.", "The measured crystal that matches it was made under high pressure, and may be only metastable at normal pressure.", "A real form can lie above another if it is made at high pressure or temperature. DFT can also misrank two forms, as r²SCAN puts rutile above anatase, and hcp Co above bcc."], "structure": {"cell": {"a": 6.601, "c": 17.728}, "sites": [["In", "12c", 0, 0, 0.1455], ["S", "18e", 0.2995, 0, 0.25]], "relaxed_in": "r²SCAN", "starting_structure": "a measured one from the Crystallography Open Database"}, "values": {"band_gap_eV": 1.39, "gap_type": "indirect", "valence_top_at": "near k = (0.17, 0.17, 0)", "conduction_bottom_at": "Γ", "least_direct_gap_eV": 1.62, "least_direct_gap_at": "Γ", "band_gap_with_spin_orbit_eV": 1.39}, "measured": ["Measured on In2S3 (I41/amd): band gap 2.12 eV (powder, optical characterisation).", "Measured on In2S3 (β, I41/amd): band gap 2.0 eV.", "Measured on In2S3 (beta, tetragonal, I41/amd): band gap 2.0 eV (single crystal, optical absorption).", "Measured on In2S3 (β, I41/amd): smallest direct gap 2.0 eV (300 K, optical).", "Measured on In2S3 (β, I41/amd): smallest direct gap 2.03 eV (300 K, optical)."], "ground_state": {"method": "r²SCAN", "program": "dft", "energy_above_hull_meV_per_atom": 21, "band_gap_eV": 1.01, "magnetic_order": "none"}, "notes_on_the_results": {"notes": ["Spin–orbit coupling doesn't change the gap in r²SCAN on this structure, and so is taken not to change HSE06's.", "The remaining notes are on the crystal's structure and ground state.", "The crystal lies 21 meV per atom above another structure of this formula, a measured one (COD 4000813) in space group I4_1/amd."]}, "run_times": {"this_property": ["HSE06 single point with band energies (10 atoms, 4×4×4 k-mesh, bands at 2 k-points): 41 s on 16 vCPUs (AMD EPYC).", "r²SCAN+SOC single point with band energies (10 atoms, 50 k-points, with a search for the band edges): 35 s on 16 vCPUs (AMD EPYC).", "Together these used 20 vCPU-minutes.", "Of these, the runs added for a study of the band edges with spin–orbit coupling used 9.3 vCPU-minutes."]}}